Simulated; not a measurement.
{"formula": "Cs3PmAc2Se6", "space_group": "C2/m", "property": "relaxed structure and formation energy", "method": {"name": "r²SCAN+rVV10", "program": "our DFT code", "known_error": "On compounds with a large volume per atom in our tests, it missed measured formation enthalpies by 0.06 eV per atom and volumes by 1.7% on average."}, "notes": ["A learned potential took the relaxation's first steps, and DFT finished it. No distortion of lower symmetry was looked for, except any that an order of spins or orbitals brings, so the crystal may be unstable against one.", "The values with spin–orbit coupling rest on a further run, with no atom moved. All the others leave it out. In our tests on six compounds, our DFT code and VASP differed by 0.01 eV per atom on average in the coupling's effect on the formation energy.", "The hull is built from a list of measured and predicted phases of these elements, in the same method. Most of those were relaxed by a learned potential and then loosely by DFT, which in a few left the potential's cell as it was.", "The density takes Pm's mass number as 145.", "A label such as Cs1 counts that element's sites, in the structure's order.", "The formation energy is relative to bcc Cs, double hcp Pm, fcc Ac and trigonal Se.", "Our list of phases has no other structure of this formula, so none was compared.", "Pm is calculated as trivalent, with its 4f electrons held in the core, so their moment and levels are left out. Its PAW file is pslibrary's, regenerated with an added f projector that was set by agreement with VASP.", "Holding 4f in the core leaves false steps in formation energy from one lanthanide to the next. The energy above the hull mostly cancels these steps. A frozen 4f shell overstates the lanthanides' contraction. In our r²SCAN tests against measured cells, insulators' volumes were typically 2% too large with Pr or Nd and 1 to 2% too small with Dy to Tm, against 0.5% too large with Y, La or Lu.", "Promethium and actinium have no stable isotopes, so this crystal is radioactive.", "The gap in r²SCAN+rVV10 is usually too narrow, but the 4f levels that are left out, above all Pr's and Tb's, can really lie inside a wide gap, and make the real one narrower still.", "With spin–orbit coupling a gap in r²SCAN+rVV10 is usually too narrow, so it needn't be nearer the real one than the gap without.", "Its values with spin–orbit coupling are our DFT code's without it, plus the changes that VASP finds in r²SCAN, since our DFT code can't add it with our PAW files that hold 4f electrons in the core."], "values": {"formation_energy_eV_per_atom": -2.075, "energy_above_hull_meV_per_atom": 6, "band_gap_eV": 2.5, "gap_is_direct": false, "least_direct_gap_eV": 2.67, "density_g_per_cm3": 5.55, "volume_Å3_per_atom": 36.67, "magnetic_order_without_4f_moments": "none", "formation_energy_with_spin_orbit_eV_per_atom": -2.062, "band_gap_with_spin_orbit_eV": 2.33, "least_direct_gap_with_spin_orbit_eV": 2.53, "dimensions_of_bonding": 3, "is_polar": false, "nearest_neighbours_Å": {"Pm–Se": 2.98, "Ac–Se": 3.12, "Cs–Se": 3.6}, "neighbours": {"Cs1": "6 Se (4 at 3.60 and 2 at 3.70 Å) [CsSe₆ octahedron, angles 74 to 106°]", "Cs2": "6 Se (2 at 3.60, 2 at 3.61 and 2 at 3.69 Å) [CsSe₆ octahedron, angles 74 to 104°]", "Pm": "6 Se (4 at 2.98 and 2 at 2.99 Å) [PmSe₆ octahedron]", "Ac": "6 Se at 3.12 Å [AcSe₆ octahedron, angles 83 to 95°]", "Se1": "1 Pm at 2.99 Å, 2 Ac at 3.12 Å and 3 Cs (2 at 3.61 and 1 at 3.70 Å)", "Se2": "1 Pm at 2.98 Å, 2 Ac at 3.12 Å and 3 Cs (2 at 3.60 and 1 at 3.69 Å)"}, "lowest_mixture_of_other_formulas": [{"formula": "CsAcSe2", "space_group": "R-3m", "share_of_atoms": 0.667, "formation_energy_eV_per_atom": -2.103, "structure_is_from": "Alexandria"}, {"formula": "CsPmSe2", "space_group": "R-3m", "share_of_atoms": 0.333, "formation_energy_eV_per_atom": -2.035, "structure_is_from": "Alexandria"}], "energy_above_that_mixture_meV_per_atom": 6}, "structure": {"cell": {"a": 7.803, "b": 13.514, "c": 8.742, "beta": 107.32}, "sites": [["Cs", "2a", 0, 0, 0], ["Cs", "4g", 0, 0.3312, 0], ["Pm", "2d", 0, 0.5, 0.5], ["Ac", "4h", 0, 0.1665, 0.5], ["Se", "4i", 0.2456, 0, 0.6968], ["Se", "8j", 0.2253, 0.3399, 0.6957]], "relaxed_in": "r²SCAN+rVV10", "before_relaxation": {"source": "a calculated one from the Alexandria database", "space_group": "C2/m", "cell": {"a": 7.888, "b": 13.662, "c": 8.822, "beta": 107.35}, "sites": [["Cs", "2a", 0, 0, 0], ["Cs", "4g", 0, 0.3322, 0], ["Pm", "2d", 0, 0.5, 0.5], ["Ac", "4h", 0, 0.1666, 0.5], ["Se", "4i", 0.244, 0, 0.6939], ["Se", "8j", 0.2249, 0.3396, 0.6934]]}}, "notes_on_the_results": {"notes": ["Through its 6 Se, Pm shares edges with 6 Ac. Through its 6 Se, Ac shares edges with 3 Pm and 3 Ac. That count leaves out Cs.", "No moments survive from a start with parallel spins.", "The band gap is indirect, from Γ to the zone-boundary point k = (0, 1, 0). The least direct gap lies at a point near k = (0.5, 0.37, −0.5). Here k is in the reciprocal axes of the conventional cell.", "In VASP's r²SCAN, the gap with spin–orbit coupling is 2.40 eV, against 2.56 eV without it. Its band edges weren't searched for again with spin–orbit coupling, so its gap with that may be too wide."]}, "run_times": {"relaxation_and_ground_state": ["The learned potential PET-OMat, first guess at the structure, which DFT may not use (12 atoms): 8 s on 4 vCPUs (AMD EPYC).", "Our DFT code, r²SCAN+rVV10 single point (12 atoms, 3×3×3 k-mesh, spin-polarised): 1.9 min on 4 vCPUs (Intel Xeon).", "Our DFT code, r²SCAN+rVV10 relaxation, 2 runs (12 atoms): 54 s (100 k-points, 2 steps) and 89 s (3×3×3 k-mesh, 8 steps) on 16 vCPUs (Intel Xeon).", "Our DFT code, r²SCAN+rVV10 single point with band energies, 2 runs (12 atoms, 3×3×3 k-mesh): 22 s (bands at 77 k-points) and 26 s (bands at 57 k-points) on 16 vCPUs (Intel Xeon).", "Our DFT code, r²SCAN+rVV10 single point with band energies (12 atoms, 3×3×3 k-mesh, bands at 15 k-points): 53 s on 4 vCPUs (Intel Xeon)."]}}